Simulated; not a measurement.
{"formula": "KInSe2", "space_group": "C2/c", "property": "relaxed structure and ground state", "method": {"name": "optB86b-vdW", "program": "VASP 6.6.1", "in_general": "The crystal is relaxed with density functional theory in VASP, a plane-wave PAW code, using optB86b-vdW, a nonlocal van der Waals functional, with spin. DFT starts from a learned potential's guess (PET-MAD or PET-OMat) where that lies near the starting structure, and from the starting structure too where the guess goes far. A few collinear magnetic orders are tried wherever a moment survives, and the relaxation keeps the starting symmetry unless such an order lowers it. All this is at 0 K, for perfectly ordered crystals, without zero-point energy, spin–orbit coupling or a Hubbard U. VASP gives the energies, forces and stresses, and our own optimiser moves the atoms and the cell, with the stress corrected for the finite cutoff."}, "structure": {"cell": {"a": 11.477, "b": 11.479, "c": 15.684, "beta": 100.52}, "sites": [["K", "8f", 0.0307, 0.1844, 0.3855], ["K", "8f", 0.218, 0.4382, 0.1227], ["In", "8f", 0.1, 0.1876, 0.6539], ["In", "8f", 0.1484, 0.4365, 0.8442], ["Se", "4e", 0, 0.4214, 0.25], ["Se", "4e", 0, 0.9525, 0.25], ["Se", "8f", 0.0501, 0.3141, 0.9504], ["Se", "8f", 0.1951, 0.0559, 0.5499], ["Se", "8f", 0.2346, 0.1883, 0.2513]], "relaxed_in": "optB86b-vdW", "starting_structure": "a measured one from the Crystallography Open Database", "before_relaxation": {"space_group": "C2/c", "cell": {"a": 11.414, "b": 11.41, "c": 15.586, "beta": 100.6}, "sites": [["K", "8f", 0.0329, 0.1867, 0.3866], ["K", "8f", 0.2174, 0.4385, 0.1175], ["In", "8f", 0.1005, 0.1884, 0.656], ["In", "8f", 0.1477, 0.4368, 0.8438], ["Se", "4e", 0, 0.425, 0.25], ["Se", "4e", 0, 0.9499, 0.25], ["Se", "8f", 0.0493, 0.3126, 0.9466], ["Se", "8f", 0.2007, 0.0619, 0.5547], ["Se", "8f", 0.2372, 0.1881, 0.2497]]}}, "values": {"volume_Å3_per_atom": 31.74, "density_g_per_cm3": 4.08, "formation_energy_eV_per_atom": -0.911, "band_gap_eV": 1.47, "least_direct_gap_eV": 1.47, "magnetic_order": "none"}, "measured": ["Measured at an unlisted temperature: a = 11.414 Å, b = 11.410 Å, c = 15.586 Å and β = 100.60° (Hua Hsueh Hsueh Pao 58, 1005, 2000; COD 1526917). The relaxed volume is 1.8% larger. In the measured cell, the relaxed fractional coordinates put every atom within 0.12 Å of its measured place."], "notes_on_the_results": {"notes": ["Relaxed KInSe₂: space group C2/c, 32 atoms in the primitive cell, 31.74 Å³ per atom, 4.08 g/cm³", "Neighbours: K1 has 7 Se (6 at 3.25 to 3.43 and 1 at 4.04 Å) and 3 K (2 at 4.06 and 1 at 4.18 Å) [1 more Se at 4.32 Å]. K2 has 6 Se at 3.34 to 3.49 Å [distorted KSe₆ trigonal prism]. In1 and In2 have 4 Se at 2.59 to 2.61 Å [InSe₄ tetrahedron, angles 102 to 114°]. Se1, Se2 and Se5 have 2 In at 2.61 Å (103 to 104° apart) and 4 K at 3.38 to 3.49 Å. Se3 has 2 In at 2.59 Å (102° apart) and 2 K at 3.25 and 3.34 Å. Se4 has 2 In at 2.60 Å (103° apart) and 3 K (1 at 3.26, 1 at 3.34 and 1 at 4.04 Å). The shortest K–In distance is 3.97 Å.", "Formation energy: −0.911 eV per atom, from bcc K (space group Im-3m), tetragonal In (space group I4/mmm) and trigonal Se (space group P3_121).", "Magnetism: no moments survive from a start with parallel spins.", "Band gap (optB86b-vdW): 1.47 eV, direct, at Γ. The valence bands are as high at a point near k = (0.18, 0.18, 0.03), to within 0.01 eV. Here k is in the reciprocal axes of the conventional cell."]}, "run_times": {"this_calculation": ["The learned potential PET-MAD, first guess at the structure, which DFT may not use (32 atoms): 15 s on 4 vCPUs (AMD EPYC).", "VASP, optB86b-vdW single point, 2 runs (32 atoms): 3.2 min (9 k-points, spin-polarised, light settings) and 8.5 min (24 k-points) on 32 vCPUs (Intel Xeon).", "The learned potential PET-OMat, finite-difference Hessian to precondition DFT's relaxation (32 atoms): 13 s on 4 vCPUs (AMD EPYC).", "VASP, optB86b-vdW relaxation (32 atoms, 9 k-points, 3 steps): 10 min on 32 vCPUs (Intel Xeon).", "VASP, optB86b-vdW single point with band energies (32 atoms, 12 k-points, bands at 71 k-points): 31 min on 32 vCPUs (AMD EPYC).", "Together these used 29 vCPU-hours."]}}